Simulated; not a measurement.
{"title": "On α-AlF₃(01-12) at its sixfold site, one Al atom takes 3 OiPr in exchange for the surface's halide", "sort": "ligand exchange", "process": "A model of a step in thermal atomic layer etching. Materials and reagents are varied systematically, so this pair needn't be a known or workable etch.", "surface": "α-AlF₃(01-12) at its sixfold site. The reacting atom is one of the top Al atoms, chosen for its bonds to F. It starts with 6 F as neighbours, of which 1 F is terminal.", "notation": "Each energy is that of its equation's right side less the left, so it's negative where energy is released. What isn't in square brackets is a gas. OiPr is isopropoxide.", "series": [{"series": "On fluorides and fluorinated surfaces, a metal atom takes 3 OiPr in exchange for the surface's halide", "what_changes": "the surface", "here": "α-AlF₃(01-12) at its sixfold site"}, {"series": "On surfaces of AlF₃, a metal atom takes 3 OiPr in exchange for the surface's halide", "what_changes": "the face or the site", "here": "α-AlF₃(01-12) at its sixfold site"}, {"series": "On α-AlF₃(01-12) at its sixfold site, one Al atom takes 3 of an anionic ligand in exchange for the surface's halide", "what_changes": "the ligand", "here": "OiPr"}, {"series": "On α-AlF₃(01-12) at its sixfold site, one Al atom takes one OiPr after another", "what_changes": "their number", "here": 3}, {"series": "On fluorides and fluorinated surfaces, a metal atom takes as many OiPr as its valence", "what_changes": "the surface", "here": "α-AlF₃(01-12) at its sixfold site"}], "method": {"slab": "The slab was cut from the crystal, at r²SCAN+rVV10's lattice, as a stoichiometric and nonpolar one whose ending the learned potential PET-MAD chose. Both its sides were relaxed in r²SCAN+rVV10 before its lowest atoms were held. For this record DFT relaxed all but the 56 held atoms of the slab's 192 (Al₄₈F₁₄₄), in a periodic cell of 13.87 by 13.87 Å at 88° (1.92 nm²) that is 30 Å high.", "dft": "Plane-wave PAW DFT in our DFT code, with a cutoff of 570 eV (around which the plane waves fade out), the Γ point alone, Gaussian smearing of 0.02 eV and a dipole correction. Each gas is one molecule in a box, at the same cutoff. Structures were converged on r²SCAN+rVV10's own forces, to 0.03 eV/Å unless a doubt says otherwise, by our optimiser, in which a learned potential only chooses the next point. Each energy is then a single point with a search for lower electronic states, magnetic ones included. The values in HSE06-D3(BJ), rev-vdW-DF2, RPBE and ωB97M-V are such single points on r²SCAN+rVV10's structures, and not those methods' own minima or saddles. RPBE has no dispersion term, so can put a state that dispersion binds, as it does a large adsorbed molecule, far too high.", "search": "Each changed surface was searched with the potential PET-MAD-S 1.6, learned from r²SCAN without spin, with D3(BJ) added, in 432 to 480 relaxations from random starts, short hot dynamics, ligands placed anew and hops of anions. Only forms in which every ligand is whole and bonded to the reacting atom, and no other metal atom has moved by over 1.6 Å, were counted. Those counts include a deeper search, from new starts and with more moves of anions, for the surface with 2 OiPr on its Al atom and 2 F fewer, the surface with 3 OiPr on its Al atom and 3 F fewer and the surface without its Al atom and 3 F. For the surface without its Al atom and 3 F, with its other metal atoms free to change sites, DFT also relaxed a form that was found from another start. The vacancy was also searched without the limit on moves. More starts were then made from these states' forms and their relatives' (with other ligands, or more or fewer, on this slab or a like one), and most were first relaxed and ranked with a second learned potential. Such a start led DFT to the given form of [the surface with 3 OiPr on its Al atom and 3 F fewer] and [the surface without its Al atom and 3 F, with its other metal atoms free to change sites]. This record's counts and times leave out that ranking, and the starts that weren't kept. Molecules' shapes and spins were searched with the learned potential OrbMol-v2. DFT relaxed the lowest one or few of each, and its own lowest is given. A lower form may exist.", "crystal": "The bulk crystal is AlF₃ in the space group R-3c, relaxed in r²SCAN+rVV10, with a 5×5×5 mesh of k-points."}, "known_errors": ["This sort missed our check against the temperatures at which chlorosilanes and TiCl₄ begin to etch fluoride powders, which tests only an order. Over 17 cases, the energy of an atom's whole removal from one flat face in r²SCAN+rVV10 put 28 of 38 like pairs (74%) in the measured order, where the mark was 75% and chance gives 50%. Those cases rest on seven slabs, and no other ligand or sort of surface was tested.", "A search with twice the effort and another seed led DFT to a form of one of the changed surfaces over 0.1 eV lower in 11 of 46 repeated cases (by up to 1.33 eV). Those repeats were made without any deeper search. On halides, slabs with 1.5 to 2.1 times the atoms changed 12 cases' energies by 0.076 eV on average (2.1% of their mean size), and by at most 0.22. VASP, on the same structures and where it found the same total moments, changed 26 cases' energies by 0.035 eV on average (1.3% of their mean size), and by at most 0.18. A finer k-mesh changed 24 cases' energies by 0.007 eV on average (0.2% of their mean size), and by at most 0.08.", "With two or more ligands on the atom, one search alone can miss a far lower form. ", "Molecules and crystals passed our check of the changes between like cases, against measured or tabulated enthalpies, which include the vibrations that these energies lack. r²SCAN+rVV10's mean errors, with their shares of the enthalpies' mean size, were 0.17 eV (5%) for 19 sublimations of halides, 0.10 eV (9%) for 13 gaseous dimers and adducts, 0.31 eV (33%) for 9 gas reactions that each exchange two to four F for Cl (half of it from InF₃ alone) and 0.33 eV (35%) for 4 reactions that form gaseous acetylacetonates. In the first two groups its values mostly lie above the enthalpies. On r²SCAN+rVV10's structures the four shares were 4, 8, 50 and 52% in HSE06-D3(BJ); 11, 10, 39 and 46% in rev-vdW-DF2; 43, 42, 41 and 53% in RPBE; 4, 5, 35 and 24% in ωB97M-V.", "Energies are electronic ones, extrapolated to no smearing, with no zero-point, thermal or entropy terms and no spin–orbit coupling. They hold for this slab and coverage, and the slab's size wasn't varied for this case.", "These are differences between minima. No barrier was calculated, nor any decomposition of the ligands, and each gas is the one written molecule, though some would condense or form larger ones."], "values": [{"quantity": "energy to take up the last ligand from its acid", "definition": "[the surface with 2 OiPr on its Al atom and 2 F fewer] + iPrOH → [the surface with 3 OiPr on its Al atom and 3 F fewer] + HF", "eV": {"r²SCAN+rVV10": 1.14, "HSE06-D3(BJ)": 0.86, "rev-vdW-DF2": 0.79, "RPBE": 0.45, "ωB97M-V": 0.95}, "agreement": "The 4 methods with dispersion agree on the sign, and span 0.35 eV, or 31% of r²SCAN+rVV10's value. RPBE, without dispersion, has the same sign as r²SCAN+rVV10."}, {"quantity": "energy for the atom to leave with its ligands", "definition": "[the surface with 3 OiPr on its Al atom and 3 F fewer] → [the surface without its Al atom and 3 F] + Al(OiPr)₃", "eV": {"r²SCAN+rVV10": 5.76, "HSE06-D3(BJ)": 5.42, "rev-vdW-DF2": 5.03, "RPBE": 2.71, "ωB97M-V": 5.7}, "agreement": "The 4 methods with dispersion agree on the sign, and span 0.73 eV, or 13% of r²SCAN+rVV10's value. RPBE, without dispersion, has the same sign as r²SCAN+rVV10."}, {"quantity": "energy for the atom to leave as its plain halide", "definition": "[the starting surface] → [the surface without its Al atom and 3 F] + AlF₃", "eV": {"r²SCAN+rVV10": 5.76, "HSE06-D3(BJ)": 5.3, "rev-vdW-DF2": 4.82, "RPBE": 3.32, "ωB97M-V": 5.52}, "agreement": "The 4 methods with dispersion agree on the sign, and span 0.94 eV, or 16% of r²SCAN+rVV10's value. RPBE, without dispersion, has the same sign as r²SCAN+rVV10."}, {"quantity": "energy of the whole removal from this site", "definition": "[the starting surface] + 3 iPrOH → [the surface without its Al atom and 3 F] + Al(OiPr)₃ + 3 HF", "eV": {"r²SCAN+rVV10": 7.25, "HSE06-D3(BJ)": 6.69, "rev-vdW-DF2": 6.24, "RPBE": 5.07, "ωB97M-V": 6.94}, "agreement": "The 4 methods with dispersion agree on the sign, and span 1.01 eV, or 14% of r²SCAN+rVV10's value. RPBE, without dispersion, has the same sign as r²SCAN+rVV10."}, {"quantity": "energy of the vacancy's healing", "definition": "[the surface without its Al atom and 3 F] → [the surface without its Al atom and 3 F, with its other metal atoms free to change sites]", "eV": {"r²SCAN+rVV10": -0.78, "HSE06-D3(BJ)": -0.61, "rev-vdW-DF2": -0.77, "RPBE": -0.86, "ωB97M-V": -0.8}, "agreement": "The 4 methods with dispersion agree on the sign, and span 0.19 eV, or 24% of r²SCAN+rVV10's value. RPBE, without dispersion, has the same sign as r²SCAN+rVV10."}, {"quantity": "energy of the whole removal from the bulk crystal", "definition": "[one Al atom's share of the bulk crystal] + 3 iPrOH → Al(OiPr)₃ + 3 HF", "eV": {"r²SCAN+rVV10": 4.92, "HSE06-D3(BJ)": 4.52, "rev-vdW-DF2": 4.25, "RPBE": 3.57, "ωB97M-V": 4.67}, "agreement": "The 4 methods with dispersion agree on the sign, and span 0.67 eV, or 14% of r²SCAN+rVV10's value. RPBE, without dispersion, has the same sign as r²SCAN+rVV10."}], "notes": ["In the search for the surface with 2 OiPr on its Al atom and 2 F fewer, the learned potential met a form 0.23 eV below its own lowest, in which a ligand was no longer bonded to the reacting atom, and which DFT didn't calculate. That form was passed over, so the state may be metastable.", "In the search for the surface with 3 OiPr on its Al atom and 3 F fewer, the learned potential met a form 0.83 eV below the given one, in which a ligand was no longer bonded to the reacting atom, and which DFT didn't calculate. That form was passed over, so the state may be metastable.", "With 3 OiPr, the Al atom has moved 3.1 Å from its site, and is already partly removed.", "The energies of leaving and removal are to the vacancy at the atom's own site. Adding the energy of healing gives them once its neighbours have moved."], "states": {"about": "All of these are r²SCAN+rVV10's, unless a key names another method. An atom's number is its place in the cell, and a bonded neighbour is any atom within about 1.3 times the sum of the covalent radii. A slab's gap and edges are those of the whole thin slab at its k-points, surface states and underside included, so they aren't the material's own. Where a molecule has no bound empty level, its LUMO is a state of its box. The dipole is the whole cell's, and is positive where its positive end is on top. Numbers differ from state to state. Positions are those of the reacting atom, its ligands and their bonded neighbours, or of the atoms around a vacancy, with the vacuum along +z.", "each": [{"state": "the starting surface", "formula": "Al₄₈F₁₄₄", "bonded_neighbours_Å": {"Al18": "F178 1.66, F65 1.84, F117 1.84, F105 1.85, F104 1.86, F61 1.90"}, "bonds_that_tie_it_to_the_surface_Å": {"Al18": [1.84, 1.84, 1.85, 1.86, 1.9]}, "bader_charges_e": {"Al18": 2.66}, "gap_eV": {"r²SCAN+rVV10": 6.76, "HSE06-D3(BJ)": 8.2}, "band_edges_from_the_vacuum_eV": {"r²SCAN+rVV10": {"highest_filled": -10.18, "lowest_empty": -3.42}, "HSE06-D3(BJ)": {"highest_filled": -11.37, "lowest_empty": -3.17}}, "dipole_e_Å": 0.0, "positions_Å": "Al18 10.82 0.39 14.92; F61 11.07 0.01 13.07; F65 12.62 0.09 15.10; F104 11.20 2.14 14.41; F105 9.06 0.62 14.42; F117 10.52 -1.41 15.13; F178 10.53 0.81 16.50"}, {"state": "the surface with 2 OiPr on its Al atom and 2 F fewer", "formula": "Al₄₈C₆H₁₄O₂F₁₄₂", "other_starts_relaxed_by_dft_lie_higher_by_eV": [0.07, 0.07, 0.12], "bonded_neighbours_Å": {"Al18": "O202 1.74, O191 1.89, F105 1.86, F65 1.87, F104 1.89, F61 1.93"}, "bonds_that_tie_it_to_the_surface_Å": {"Al18": [1.86, 1.87, 1.89, 1.93]}, "ligands'_bonds_to_metal_atoms_Å": ["OiPr: O191–Al18 1.89, O191–Al29 1.82", "OiPr: O202–Al18 1.74"], "rise_from_its_starting_place_Å": 0.05, "bader_charges_e": {"Al18": 2.64, "O191": -1.41, "O202": -1.4, "sum over the ligands": -1.61}, "gap_eV": {"r²SCAN+rVV10": 4.64, "HSE06-D3(BJ)": 5.72}, "dipole_e_Å": 1.01}, {"state": "the surface with 3 OiPr on its Al atom and 3 F fewer", "formula": "Al₄₈C₉H₂₁O₃F₁₄₁", "other_starts_relaxed_by_dft_lie_higher_by_eV": [0.08, 0.12, 0.37], "bonded_neighbours_Å": {"Al18": "O201 1.67, O212 1.80, O190 1.81, F65 1.78"}, "bonds_that_tie_it_to_the_surface_Å": {"Al18": [1.78]}, "ligands'_bonds_to_metal_atoms_Å": ["OiPr: O190–Al18 1.81, O190–Al29 1.84", "OiPr: O201–Al18 1.67", "OiPr: O212–Al18 1.80, O212–Al48 1.83"], "rise_from_its_starting_place_Å": 1.86, "bader_charges_e": {"Al18": 2.59, "O190": -1.45, "O201": -1.44, "O212": -1.45, "sum over the ligands": -2.46}, "gap_eV": {"r²SCAN+rVV10": 5.19, "HSE06-D3(BJ)": 6.25}, "band_edges_from_the_vacuum_eV": {"r²SCAN+rVV10": {"highest_filled": -7.11, "lowest_empty": -1.92}, "HSE06-D3(BJ)": {"highest_filled": -7.91, "lowest_empty": -1.66}}, "dipole_e_Å": 1.75, "positions_Å": "Al18 12.52 -1.35 16.77; Al29 10.69 -3.00 14.65; Al48 14.17 -3.06 14.73; F65 12.99 -0.10 15.59; O190 10.95 -2.01 16.18; C191 9.74 -1.77 17.11; C192 9.63 -2.96 18.03; C193 9.84 -0.45 17.83; H194 8.91 -1.72 16.43; H195 10.46 -2.98 18.74; H196 8.70 -2.86 18.60; H197 9.59 -3.90 17.49; H198 10.42 -0.51 18.75; H199 10.21 0.35 17.19; H200 8.82 -0.16 18.10; O201 12.73 -0.74 18.31; C202 12.85 0.48 19.04; C203 13.86 1.41 18.38; C204 13.21 0.14 20.47; H205 11.88 0.99 19.03; H206 13.52 1.74 17.40; H207 14.83 0.91 18.28; H208 14.01 2.30 18.98; H209 14.20 -0.32 20.52; H210 12.48 -0.55 20.89; H211 13.23 1.05 21.08; O212 13.77 -2.60 16.45; C213 14.46 -3.35 17.56; C214 15.48 -2.45 18.21; C215 13.41 -3.90 18.50; H216 14.96 -4.17 17.06; H217 16.16 -2.01 17.47; H218 15.00 -1.64 18.76; H219 16.08 -3.04 18.91; H220 13.90 -4.54 19.23; H221 12.91 -3.09 19.04; H222 12.67 -4.50 17.97"}, {"state": "iPrOH", "formula": "C₃H₈O", "bonded_neighbours_Å": {"H1": "O2 0.96"}, "bader_charges_e": {"H1": 0.55, "O2": -1.11}}, {"state": "HF", "formula": "HF", "bonded_neighbours_Å": {"H1": "F2 0.92"}, "bader_charges_e": {"H1": 0.72, "F2": -0.72}}, {"state": "the surface without its Al atom and 3 F", "formula": "Al₄₇F₁₄₁", "other_starts_relaxed_by_dft_lie_higher_by_eV": [0.15, 0.2, 0.44], "bonded_neighbours_Å": {"F102": "Al17 1.64", "F60": "Al3 1.68", "F101": "Al16 1.64", "F114": "Al28 1.64", "F64": "Al46 1.64", "Al28": "F114 1.64, F96 1.77, F78 1.77, F134 1.78, F180 1.89", "Al16": "F101 1.64, F174 1.75, F99 1.76, F98 1.80, F100 1.91", "Al35": "F90 1.72, F100 1.73, F103 1.73, F145 1.81, F176 1.81"}, "gap_eV": {"r²SCAN+rVV10": 6.41, "HSE06-D3(BJ)": 7.8}, "dipole_e_Å": 0.45, "positions_Å": "Al16 10.98 3.91 14.67; Al28 10.68 -3.07 14.68; Al35 7.49 3.81 14.68; F60 11.13 -0.07 12.99; F64 13.54 -0.17 16.00; F101 11.34 2.49 15.40; F102 8.86 0.47 15.27; F114 10.93 -2.30 16.10"}, {"state": "Al(OiPr)₃", "formula": "AlC₉H₂₁O₃", "other_starts_relaxed_by_dft_lie_higher_by_eV": [0.05], "bonded_neighbours_Å": {"Al1": "O2 1.68, O13 1.68, O24 1.68"}, "bader_charges_e": {"Al1": 2.54, "O2": -1.43, "O13": -1.43, "O24": -1.43}, "homo_lumo_gap_eV": {"r²SCAN+rVV10": 5.94, "HSE06-D3(BJ)": 6.66}, "positions_Å": "Al1 8.80 9.71 10.38; O2 8.07 8.56 9.39; C3 7.80 8.52 7.99; C4 7.04 7.24 7.70; C5 9.10 8.61 7.20; H6 7.17 9.37 7.73; H7 7.66 6.37 7.95; H8 6.13 7.19 8.29; H9 6.78 7.17 6.64; H10 9.75 7.77 7.46; H11 8.90 8.58 6.13; H12 9.62 9.54 7.43; O13 9.27 11.19 9.74; C14 9.89 12.34 10.32; C15 11.27 11.98 10.84; C16 9.00 12.93 11.40; H17 10.00 13.07 9.50; H18 11.88 11.54 10.05; H19 11.18 11.25 11.66; H20 11.78 12.86 11.23; H21 8.89 12.22 12.22; H22 8.02 13.17 11.00; H23 9.44 13.85 11.80; O24 9.02 9.37 12.01; C25 8.79 8.19 12.78; C26 9.05 8.51 14.24; C27 9.68 7.06 12.28; H28 7.74 7.89 12.66; H29 8.41 9.34 14.56; H30 10.09 8.82 14.37; H31 8.85 7.65 14.87; H32 10.73 7.35 12.37; H33 9.47 6.84 11.23; H34 9.52 6.15 12.86"}, {"state": "AlF₃", "formula": "AlF₃", "bonded_neighbours_Å": {"Al1": "F4 1.63, F3 1.63, F2 1.63"}, "bader_charges_e": {"Al1": 2.6, "F4": -0.87}}, {"state": "the surface without its Al atom and 3 F, with its other metal atoms free to change sites", "formula": "Al₄₇F₁₄₁", "other_starts_relaxed_by_dft_lie_higher_by_eV": [0.31, 0.48, 0.61, 0.78, 0.84], "bonded_neighbours_Å": {"F64": "Al46 1.63", "Al46": "F64 1.63, F144 1.77, F167 1.80, F103 1.81, F60 1.89", "F103": "Al16 1.78, Al46 1.81", "F60": "Al3 1.78, Al46 1.89", "F115": "Al28 1.64", "Al47": "F173 1.66, F157 1.76, F78 1.77, F164 1.79, F169 1.84", "Al17": "F149 1.77, F105 1.78, F104 1.82, F143 1.90, F136 1.93, F150 1.97", "Al34": "F177 1.63, F175 1.81, F162 1.82, F180 1.83, F149 1.84"}, "gap_eV": {"r²SCAN+rVV10": 6.68, "HSE06-D3(BJ)": 8.1}, "dipole_e_Å": 0.27}]}, "run_times": ["r²SCAN+rVV10 relaxation in our DFT code, with the learned potential PET-MAD choosing the steps, 19 runs (188 to 222 atoms): 61 to 557 s each on 16 vCPUs (AMD EPYC, AMD EPYC 9755, Intel Xeon).", "r²SCAN+rVV10 single point in our DFT code, with a search for lower electronic states, 19 runs (188 to 222 atoms): 74 to 438 s each on 16 vCPUs (AMD EPYC, AMD EPYC 9755, Intel Xeon).", "search for low forms with the learned potential PET-MAD and D3(BJ), 9 runs (188 to 222 atoms): 3,932 to 9,788 s each on 16 vCPUs (AMD EPYC, Intel Xeon).", "search for low forms with the learned potential PET-MAD and D3(BJ) (192 atoms): 3,108 s on 32 vCPUs (Intel Xeon).", "rev-vdW-DF2 single point in our DFT code, with a search for lower electronic states, 5 runs (188 to 222 atoms): 55 to 328 s each on 16 vCPUs (AMD EPYC, AMD EPYC 9755, Intel Xeon).", "RPBE single point in our DFT code, with a search for lower electronic states, 5 runs (188 to 222 atoms): 40 to 162 s each on 16 vCPUs (AMD EPYC, AMD EPYC 9755, Intel Xeon).", "HSE06-D3(BJ) single point in our DFT code, with a search for lower electronic states (192 atoms): 16 s on one H200.", "ωB97M-V single point in our DFT code, with a search for lower electronic states (192 atoms): 45 s on one H200.", "HSE06-D3(BJ) single point in our DFT code, with a search for lower electronic states, 4 runs (188 to 222 atoms): 20 to 25 s each on one H100.", "ωB97M-V single point in our DFT code, with a search for lower electronic states, 4 runs (188 to 222 atoms): 45 to 61 s each on one H100.", "search for a molecule's low forms with the learned potential OrbMol-v2, 4 runs (2 to 34 atoms): 16 to 201 s each on 8 vCPUs (AMD EPYC).", "r²SCAN+rVV10 relaxation of a molecule in our DFT code, with the learned potential OrbMol-v2 choosing the steps, 5 runs (2 to 34 atoms): 12 to 77 s each on 16 vCPUs (AMD EPYC, Intel Xeon).", "r²SCAN+rVV10 single point of a molecule in our DFT code, with a search for lower electronic states, 3 runs (2 to 12 atoms): 29 to 40 s each on 8 vCPUs (AMD EPYC).", "rev-vdW-DF2 single point of a molecule in our DFT code, with a search for lower electronic states, 3 runs (2 to 12 atoms): 18 to 24 s each on 8 vCPUs (AMD EPYC).", "RPBE single point of a molecule in our DFT code, with a search for lower electronic states, 3 runs (2 to 12 atoms): 9 to 14 s each on 8 vCPUs (AMD EPYC).", "HSE06-D3(BJ) single point of a molecule in our DFT code, with a search for lower electronic states, 3 runs (2 to 12 atoms): 19 to 32 s each on 8 vCPUs (AMD EPYC).", "a run of our DFT code that needed more memory (12 atoms): 41 s on 8 vCPUs (AMD EPYC).", "ωB97M-V single point of a molecule in our DFT code, with a search for lower electronic states (12 atoms): 16 s on one H200.", "ωB97M-V single point of a molecule in our DFT code, with a search for lower electronic states, 2 runs (2 to 4 atoms): 63 to 66 s each on 8 vCPUs (AMD EPYC).", "r²SCAN+rVV10 single point of a molecule in our DFT code, with a search for lower electronic states, 2 runs (34 atoms): 71 to 167 s each on 16 vCPUs (Intel Xeon).", "rev-vdW-DF2 single point of a molecule in our DFT code, with a search for lower electronic states (34 atoms): 33 s on 16 vCPUs (AMD EPYC).", "RPBE single point of a molecule in our DFT code, with a search for lower electronic states (34 atoms): 25 s on 16 vCPUs (AMD EPYC).", "HSE06-D3(BJ) single point of a molecule in our DFT code, with a search for lower electronic states (34 atoms): 96 s on 16 vCPUs (Intel Xeon).", "ωB97M-V single point of a molecule in our DFT code, with a search for lower electronic states (34 atoms): 378 s on 16 vCPUs (Intel Xeon 6975P-C).", "r²SCAN+rVV10 single point of the bulk crystal in our DFT code, with a search for lower electronic states (8 atoms): 4 s on 16 vCPUs (AMD EPYC).", "rev-vdW-DF2 single point of the bulk crystal in our DFT code, with a search for lower electronic states (8 atoms): 4 s on 16 vCPUs (AMD EPYC).", "RPBE single point of the bulk crystal in our DFT code, with a search for lower electronic states (8 atoms): 3 s on 16 vCPUs (AMD EPYC).", "HSE06-D3(BJ) single point of the bulk crystal in our DFT code, with a search for lower electronic states (8 atoms): 42 s on 16 vCPUs (AMD EPYC).", "ωB97M-V single point of the bulk crystal in our DFT code, with a search for lower electronic states (8 atoms): 23 s on one H200."]}